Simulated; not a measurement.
{"property": "hyperfine couplings of a paramagnetic defect, as ESR and ENDOR would see them", "host": "4H-SiC", "formula": "SiC", "defect": "Ga on a site of Si next to Mg on a site of Si", "symbol": "Ga_Si–Mg_Si", "charge": 0, "spin_S": "3/2", "lies_on": "the hexagonal site of Si and the quasi-cubic site of Si", "method": "Every coupling is calculated by DFT, and not measured, in the plane-wave PAW program VASP 6.6.1 (a patched build), with the tensors as in Szász, Hornos, Marsman and Gali (Phys. Rev. B 88, 075202). Each is under its method's name: the screened hybrid HSE06; DD-PBE0, an unscreened hybrid with a share of 1/ε∞ = 0.151 of exact exchange (with ε∞ from r²SCAN in our DFT code); the meta-GGA r²SCAN; or the GGA PBEsol. With less exact exchange a trapped carrier tends to spread further. The cell has 160 sites, on r²SCAN's lattice from our DFT code, with the Γ point alone, a cutoff of 405 eV and the PAW files C, Ga_d_GW, Mg_pv and Si_GW. The starting structure and the spin came from an earlier search over sites, shapes and spins, in r²SCAN and HSE06 in our DFT code. HSE06 relaxed it at that spin, aiming at forces under 0.05 eV/Å. Each method was then made self-consistent at that one structure and spin, from HSE06's orbitals. To show the one k-point's error, which is probably smaller in the hybrids, PBEsol was also run on a 2×2×2 Monkhorst–Pack mesh. The contact term includes VASP's perturbative term for the core's polarisation at C, which VASP finds with a GGA's potential in every method. It leaves out the frozen core's polarisation at Ga, Mg and Si. The calculation is scalar-relativistic, with no spin–orbit coupling, and so has no g shift and no orbital term. It has no vibrations either. Nuclear spins, moments and abundances are from EasySpin's table, after Stone (IAEA INDC(NDS)-0658 and 0650).", "lab_check": "For nuclei other than transition-metal guests' own, the method passed its check against 73 measured couplings of 45 centres: HSE06's median error in a coupling's size was 7%, with 65 within 30%. DD-PBE0's was 7%, r²SCAN's 10% and PBEsol's 19%. HSE06's median error in 16 measured quadrupole couplings' sizes was 8%, and 58 of 71 centres had the point group of their source's model. Signs weren't checked, and many of the measured values were read from abstracts or from others' tables. Another 8 measured centres have no finished calculation.", "known_error": "In tests in HSE06 on a few centres, the largest coupling of the atom with the most spin changed by up to 7% in a cell twice as large (5 centres, in SiC, AlN, Si₃N₄ and HfO₂), by up to 3% with a higher cutoff and finer grids (9 centres), and by under 1% when relaxed further (10). In the first two of those tests, weaker couplings changed by up to 11% and 6%. All of those were at the Γ point. For five more centres in smaller cells of InGaZnO₄, In₂O₃ and ZnO, three of them at a mean-value point, the higher cutoff and finer grids changed none by over 4%. In narrower gaps the spin reaches further, and the errors are larger: for Se⁺ in Si, in PBEsol, 512 sites on a mesh changed the nearest Si's coupling by about 20%, and a weaker one by over a factor of two. Each PAW file was tested on a few small radicals or free ions, against all-electron X2C in PySCF in the same functional, with the coupling's operator by our own code. Each isotope below has VASP's error in a for the worst test with s-like spin, and for the worst with pure p or d spin, whose a comes from polarisation alone, where there was such a test. Those errors are percentages of the all-electron HSE06 value, and a positive one lies on the side away from zero. With p or d spin, much of r²SCAN's and PBEsol's difference from HSE06 in a is this error in the core's treatment, so b and the atoms' spins compare the functionals more fairly. The field gradients weren't tested in that way. Quadrupole couplings of B, Zn, Ga, Ge and In may be somewhat off. Searching 61 defects again, with three times the random moves, found a lower state at 7 of their 183 stable charges (4%).", "definitions": "Couplings are for H = S·A·I, with the state's whole spin S, and include the sign of the isotope's magnetic moment. The isotropic part a is the contact term. The axial part b is half of the dipolar principal value of largest size, so an axial tensor has a + 2b along its axis and a − b across it. At g = 2, 28.0 MHz splits a line by 1 mT. Vzz is the electric field gradient's principal value of largest size, and η is |Vxx − Vyy|/|Vzz|. In the methods other than HSE06, b and Vzz are from the principal values whose axes lie nearest to HSE06's. An atom's spin is the net spin, in electrons, of all the space that is nearer to it than to any other atom, so a vacancy's is shared among its neighbours. The parts by angular momentum are those within its PAW sphere, which misses much of a diffuse orbital and can take in some of a neighbour's. Places are in Å from the defect's middle. They and the axes are in the Cartesian frame of the primitive cell below. A small v is a vacancy.", "notes": ["Another state, with Sz = 1/2, was relaxed too, and in HSE06 lies 0.13 eV above this one. That one has opposed spins, and so is a mixture of spin states, whose own energies usually lie further apart."], "structure_in_HSE06": {"in_words": "One Mg lies on a 4-fold site of Si, with 4 C at 2.08 to 2.17 Å. One Ga lies on a 4-fold site of Si, with 4 C at 1.99 Å. Those two atoms are 3.03 Å apart.", "atoms_as_element_x_y_z_spin": ["Mg 0.00 0.89 1.22 0.15", "Ga 0.00 -0.89 -1.22 0.01", "C 0.00 -1.13 0.75 0.55", "C 1.63 -1.82 -1.86 0.03", "C -1.64 -1.82 -1.86 0.03", "C 0.00 1.01 -1.83 0.06", "C -1.75 1.91 0.62 0.47", "C 1.75 1.92 0.62 0.47", "C 0.00 0.90 3.40 0.41"]}, "spin_on_all_atoms_by_element": {"HSE06": {"C": 2.76, "Ga": 0.01, "Mg": 0.15, "Si": 0.08}, "DD-PBE0": {"C": 2.73, "Ga": 0.01, "Mg": 0.14, "Si": 0.12}, "r²SCAN": {"C": 2.78, "Ga": 0.01, "Mg": 0.14, "Si": 0.07}, "PBEsol": {"C": 2.66, "Ga": 0.02, "Mg": 0.12, "Si": 0.2}, "PBEsol on the mesh": {"C": 2.64, "Ga": 0.02, "Mg": 0.13, "Si": 0.21}}, "isotopes": {"⁶⁹Ga": {"I": "3/2", "γ/2π_MHz/T": 10.248, "Q_barn": 0.171, "natural_abundance_percent": 60.108, "tests_on_radicals": {"with s-like spin": {"all_electron_a_in_HSE06_MHz": 1783, "VASP's_error_percent": {"HSE06": -1, "r²SCAN": -3, "PBEsol": 0}}, "with pure p spin": {"all_electron_a_in_HSE06_MHz": -310, "VASP's_error_percent": {"HSE06": 22, "r²SCAN": 31, "PBEsol": 5}}, "VASP's_error_in_b_in_HSE06_percent": -2}}, "²⁵Mg": {"I": "5/2", "γ/2π_MHz/T": -2.608, "Q_barn": 0.199, "natural_abundance_percent": 10.0, "tests_on_radicals": {"with s-like spin": {"all_electron_a_in_HSE06_MHz": -177, "VASP's_error_percent": {"HSE06": 0, "r²SCAN": -6, "PBEsol": 0}}, "VASP's_error_in_b_in_HSE06_percent": 1}}, "¹³C": {"I": "1/2", "γ/2π_MHz/T": 10.708, "natural_abundance_percent": 1.07, "tests_on_radicals": {"with s-like spin": {"all_electron_a_in_HSE06_MHz": 288, "VASP's_error_percent": {"HSE06": 1, "r²SCAN": 9, "PBEsol": 5}}, "with pure p spin": {"all_electron_a_in_HSE06_MHz": 83.2, "VASP's_error_percent": {"HSE06": 5, "r²SCAN": 40, "PBEsol": 19}}, "VASP's_error_in_b_in_HSE06_percent": 3}}, "²⁹Si": {"I": "1/2", "γ/2π_MHz/T": -8.465, "natural_abundance_percent": 4.6832, "tests_on_radicals": {"with s-like spin": {"all_electron_a_in_HSE06_MHz": -416, "VASP's_error_percent": {"HSE06": 1, "r²SCAN": -5, "PBEsol": 2}}, "with pure p spin": {"all_electron_a_in_HSE06_MHz": -145, "VASP's_error_percent": {"HSE06": 3, "r²SCAN": -15, "PBEsol": 8}}, "VASP's_error_in_b_in_HSE06_percent": -1}}}, "about_the_shells": "No symmetry was imposed on the runs. The approximate point group has those of the crystal's operations that keep the nearby atoms within 0.07 Å (0.2 Å in a flexible network, if its bonds match), and the main spins and their couplings within 15%, in HSE06 or on a mesh if one was run. Spins and tensors are averaged over it, since the supercell and its k-point often have less symmetry than the defect. Where they split like nuclei by more than that, the group found is too low. A shell is the nuclei of one element that lie about as far from the defect's middle and whose principal values match within about 5% of the largest, by symmetry or by chance. Its values are their mean, and its place, neighbours and axis are those of one of them. Only the defect's own atoms, those with the most spin and the most strongly coupled are given, and none that lies nearly as close to the defect's image in the next cell. The values are for one frozen structure, whose spin can be gathered on fewer atoms than ESR finds. A real centre that hops or tunnels between like distortions shows their average, and one on another of the host's sites may differ.", "approximate_point_group": "Cs", "shells": [{"nucleus": "⁶⁹Ga", "count": 1, "role": "the defect's own", "place_Å": "0.00 -0.89 -1.22", "from_the_nearest_atom_with_the_most_spin_Å": 1.99, "neighbours": "4 C at 1.99 Å", "spin_on_each_atom": {"HSE06": 0.008, "DD-PBE0": 0.011, "r²SCAN": 0.009, "PBEsol": 0.018, "PBEsol on the mesh": 0.02}, "spin_in_its_sphere_in_HSE06": {"s": -0.005, "p": 0.004, "d": 0.014}, "isotropic_a_MHz": {"HSE06": -32.9, "DD-PBE0": -31.6, "r²SCAN": -34.9, "PBEsol": -24.9, "PBEsol on the mesh": -24.4}, "axial_b_MHz": {"HSE06": 2.79, "DD-PBE0": 2.83, "r²SCAN": 2.79, "PBEsol": 2.54, "PBEsol on the mesh": 2.55}, "principal_values_in_HSE06_MHz": [-36.5, -34.9, -27.4], "axis_of_b_in_HSE06": "0.00 -0.03 1.00", "quadrupole_coupling_eQVzz/h_MHz": {"HSE06": 9.77, "DD-PBE0": 9.12, "r²SCAN": 9.06, "PBEsol": 7.17, "PBEsol on the mesh": 7.59}, "η_in_HSE06": 0.13}, {"nucleus": "²⁵Mg", "count": 1, "role": "the defect's own", "place_Å": "0.00 0.89 1.22", "from_the_nearest_atom_with_the_most_spin_Å": 2.08, "neighbours": "4 C at 2.08 to 2.17 Å", "spin_on_each_atom": {"HSE06": 0.149, "DD-PBE0": 0.141, "r²SCAN": 0.136, "PBEsol": 0.117, "PBEsol on the mesh": 0.134}, "spin_in_its_sphere_in_HSE06": {"s": -0.011, "p": 0.056, "d": 0.021}, "isotropic_a_MHz": {"HSE06": 9.36, "DD-PBE0": 6.96, "r²SCAN": 4.71, "PBEsol": 2.25, "PBEsol on the mesh": 1.95}, "axial_b_MHz": {"HSE06": 0.51, "DD-PBE0": 0.47, "r²SCAN": 0.5, "PBEsol": 0.4, "PBEsol on the mesh": 0.36}, "principal_values_in_HSE06_MHz": [10.4, 9.14, 8.57], "axis_of_b_in_HSE06": "0.00 0.19 0.98", "quadrupole_coupling_eQVzz/h_MHz": {"HSE06": -3.18, "PBEsol": -2.29, "PBEsol on the mesh": -3.08}, "η_in_HSE06": 0.69}, {"nucleus": "¹³C", "count": 1, "role": "the one with the most spin in HSE06", "place_Å": "0.00 -1.13 0.75", "neighbours": "2 Si at 1.82 Å, 1 Ga at 1.99 Å and 1 Mg at 2.08 Å", "spin_on_each_atom": {"HSE06": 0.551, "DD-PBE0": 0.524, "r²SCAN": 0.538, "PBEsol": 0.458, "PBEsol on the mesh": 0.462}, "spin_in_its_sphere_in_HSE06": {"s": 0.016, "p": 0.301}, "isotropic_a_MHz": {"HSE06": 14.2, "DD-PBE0": 12.0, "r²SCAN": 27.1, "PBEsol": 9.95, "PBEsol on the mesh": 10.1}, "core's_part_of_a_in_HSE06_MHz": -20.6, "axial_b_MHz": {"HSE06": 16.3, "DD-PBE0": 15.2, "r²SCAN": 15.9, "PBEsol": 12.1, "PBEsol on the mesh": 12.7}, "principal_values_in_HSE06_MHz": [46.8, -2.73, -1.6], "axis_of_b_in_HSE06": "0.00 0.89 0.46"}, {"nucleus": "¹³C", "count": 2, "place_Å": "1.75 1.92 0.62", "from_the_nearest_atom_with_the_most_spin_Å": 3.52, "neighbours": "3 Si at 1.85 to 1.87 Å and 1 Mg at 2.12 Å", "spin_on_each_atom": {"HSE06": 0.469, "DD-PBE0": 0.428, "r²SCAN": 0.415, "PBEsol": 0.323, "PBEsol on the mesh": 0.353}, "spin_in_its_sphere_in_HSE06": {"s": 0.014, "p": 0.256}, "isotropic_a_MHz": {"HSE06": 12.6, "DD-PBE0": 10.1, "r²SCAN": 19.6, "PBEsol": 6.67, "PBEsol on the mesh": 7.57}, "core's_part_of_a_in_HSE06_MHz": -17.5, "axial_b_MHz": {"HSE06": 14.7, "DD-PBE0": 13.4, "r²SCAN": 13.2, "PBEsol": 9.49, "PBEsol on the mesh": 10.7}, "principal_values_in_HSE06_MHz": [42.0, -2.26, -2.08], "axis_of_b_in_HSE06": "0.82 0.47 -0.34"}, {"nucleus": "¹³C", "count": 1, "place_Å": "0.00 0.90 3.40", "from_the_nearest_atom_with_the_most_spin_Å": 3.34, "neighbours": "3 Si at 1.86 Å and 1 Mg at 2.17 Å", "spin_on_each_atom": {"HSE06": 0.408, "DD-PBE0": 0.376, "r²SCAN": 0.356, "PBEsol": 0.291, "PBEsol on the mesh": 0.337}, "spin_in_its_sphere_in_HSE06": {"s": 0.014, "p": 0.221}, "isotropic_a_MHz": {"HSE06": 15.4, "DD-PBE0": 12.6, "r²SCAN": 19.8, "PBEsol": 8.59, "PBEsol on the mesh": 11.2}, "core's_part_of_a_in_HSE06_MHz": -15.1, "axial_b_MHz": {"HSE06": 12.6, "DD-PBE0": 11.6, "r²SCAN": 11.1, "PBEsol": 8.41, "PBEsol on the mesh": 9.91}, "principal_values_in_HSE06_MHz": [40.6, 2.85, 2.79], "axis_of_b_in_HSE06": "0.00 -0.01 1.00"}, {"nucleus": "²⁹Si", "count": 2, "place_Å": "-1.58 -1.81 1.35", "from_the_nearest_atom_with_the_most_spin_Å": 1.82, "neighbours": "4 C at 1.82 to 1.89 Å", "spin_on_each_atom": {"HSE06": 0.006, "DD-PBE0": 0.008, "r²SCAN": 0.004, "PBEsol": 0.014, "PBEsol on the mesh": 0.013}, "spin_in_its_sphere_in_HSE06": {"s": -0.004, "p": -0.005, "d": 0.011}, "isotropic_a_MHz": {"HSE06": 10.7, "DD-PBE0": 9.59, "r²SCAN": 10.1, "PBEsol": 7.18, "PBEsol on the mesh": 6.16}, "axial_b_MHz": {"HSE06": -0.36, "DD-PBE0": -0.42, "r²SCAN": -0.39, "PBEsol": -0.48, "PBEsol on the mesh": -0.4}, "principal_values_in_HSE06_MHz": [11.2, 10.9, 9.95], "axis_of_b_in_HSE06": "0.76 0.61 -0.23"}, {"nucleus": "²⁹Si", "count": 2, "place_Å": "1.55 3.61 1.33", "from_the_nearest_atom_with_the_most_spin_Å": 5.02, "neighbours": "4 C at 1.85 to 1.88 Å", "spin_on_each_atom": {"HSE06": 0.001, "DD-PBE0": 0.003, "r²SCAN": 0.0, "PBEsol": 0.008, "PBEsol on the mesh": 0.007}, "spin_in_its_sphere_in_HSE06": {"s": -0.003, "p": -0.005, "d": 0.009}, "isotropic_a_MHz": {"HSE06": 9.94, "DD-PBE0": 8.68, "r²SCAN": 8.81, "PBEsol": 5.8, "PBEsol on the mesh": 5.15}, "axial_b_MHz": {"HSE06": -0.28, "DD-PBE0": -0.3, "r²SCAN": -0.31, "PBEsol": -0.3, "PBEsol on the mesh": -0.26}, "principal_values_in_HSE06_MHz": [10.4, 10.0, 9.39], "axis_of_b_in_HSE06": "0.37 0.93 0.07"}, {"nucleus": "²⁹Si", "count": 2, "place_Å": "1.56 1.82 -1.24", "from_the_nearest_atom_with_the_most_spin_Å": 3.89, "neighbours": "4 C at 1.86 to 1.88 Å", "spin_on_each_atom": {"HSE06": 0.007, "DD-PBE0": 0.008, "r²SCAN": 0.005, "PBEsol": 0.012, "PBEsol on the mesh": 0.013}, "spin_in_its_sphere_in_HSE06": {"s": -0.003, "p": -0.005, "d": 0.011}, "isotropic_a_MHz": {"HSE06": 9.12, "DD-PBE0": 8.19, "r²SCAN": 8.66, "PBEsol": 5.67, "PBEsol on the mesh": 5.69}, "axial_b_MHz": {"HSE06": -0.37, "DD-PBE0": -0.35, "r²SCAN": -0.32, "PBEsol": -0.25, "PBEsol on the mesh": -0.24}, "principal_values_in_HSE06_MHz": [9.54, 9.43, 8.38], "axis_of_b_in_HSE06": "0.00 -0.06 1.00"}], "zero_field_splitting": {"about": "It's for H = D(Sz² − S(S+1)/3) + E(Sx² − Sy²), and has only the electrons' magnetic dipole interaction, in one spin-polarised determinant. That leaves out spin–orbit coupling, which matters beside heavier atoms, or where two spins share one atom or a diatomic. It isn't corrected for spin contamination, which can change it by tens of per cent. A D or an E under about 150 MHz can be wholly the supercell's, and where E is near D/3, D's sign means little. Unless symmetry makes it zero, a small E beside a large D is rough, and is given only as a bound. It missed its check against 8 measured centres in diamond, SiC and h-BN: HSE06's median error in D's size was 42%, with 6 too large, and PBEsol's was 23%.", "D_MHz": {"HSE06": -268, "DD-PBE0": -269, "r²SCAN": -321, "PBEsol": -258}, "size_of_E_MHz": {"HSE06": 1, "DD-PBE0": 11, "r²SCAN": 13, "PBEsol": 19}}, "agreement_between_methods": {"about": "Each is against HSE06. The overlap is 1 − Σ|s − s′|/Σ(|s| + |s′|) over all atoms, and is 1 where their spins are the same. The counts and the mean are over the shells above that have a principal value of 5 MHz or more in HSE06, and the mean is of the changes' sizes, in the principal value whose axis lies nearest to that of HSE06's largest.", "DD-PBE0": {"overlap_of_the_atoms'_spins": 0.95, "shells_with_the_same_sign_of_a": "8 of 8", "same_strongest_shell": true, "mean_change_in_the_largest_principal_value_percent": 12}, "r²SCAN": {"overlap_of_the_atoms'_spins": 0.93, "shells_with_the_same_sign_of_a": "8 of 8", "same_strongest_shell": true, "mean_change_in_the_largest_principal_value_percent": 14}, "PBEsol": {"overlap_of_the_atoms'_spins": 0.82, "shells_with_the_same_sign_of_a": "8 of 8", "same_strongest_shell": true, "mean_change_in_the_largest_principal_value_percent": 38}}, "host_crystal": {"space_group": "P6_3mc", "primitive_cell_Å": ["3.0779 0.0000 0.0000", "-1.5390 2.6655 0.0000", "0.0000 0.0000 10.0772"], "supercell_matrix": [[0, 4, 0], [2, -1, -1], [-5, -2, 0]], "nearest_image_Å": 12.3}, "run_times": ["a rough start in PBEsol or PBEsol+U, an HSE06 relaxation, and the couplings in HSE06 and then in the three other methods, and in PBEsol on a mesh, in VASP (160 atoms): 4,776 s on 16 vCPUs (Intel Xeon).", "a rough start in PBEsol or PBEsol+U and an HSE06 relaxation of the other state, in VASP (160 atoms): 1,908 s on 16 vCPUs (AMD EPYC)."]}